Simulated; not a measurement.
{"formula": "SrZnGa2Al", "space_group": "I-4m2", "property": "Bader charges", "method": {"name": "r²SCAN, with Bader's analysis of the density", "program": "our DFT code", "known_error": "In our tests on over 100 crystals, our DFT code's and VASP's mean charges of an element differed by 0.01 e in the median, and by about 0.3 e at most, in perchlorates, where our DFT code's match a calculation with all the electrons."}, "notes": ["A Bader charge is not an oxidation state: in a salt it's usually smaller, and in an alloy it also counts how the atoms share the space.", "Our own script averages the atoms' charges, and gives any maximum of the density on a bond between two like atoms of a non-metal or metalloid to those atoms.", "Electrons between the atoms, as in an electride, count as an atom's unless the density has a maximum there."], "values": {"mean_charges_e": {"Sr": 1.35, "Zn": -0.18, "Ga": -1.13, "Al": 1.09}, "mean_basin_volumes_Å3": {"Sr": 18.9, "Zn": 18.6, "Ga": 25.6, "Al": 13.4}}, "structure": {"cell": {"a": 4.286, "c": 11.111}, "sites": [["Sr", "2a", 0, 0, 0], ["Zn", "2c", 0, 0.5, 0.25], ["Ga", "4e", 0, 0, 0.3847], ["Al", "2d", 0, 0.5, 0.75]], "relaxed_in": "r²SCAN", "starting_structure": "a calculated one from the Alexandria database"}, "ground_state": {"method": "r²SCAN", "program": "our DFT code", "energy_above_hull_meV_per_atom": 0, "magnetic_order": "none"}, "run_times": {"this_property": ["Our DFT code, r²SCAN single point with Bader charges (5 atoms, 864 k-points): 18 s on 4 vCPUs (AMD EPYC)."]}}